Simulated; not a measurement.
{"formula": "Y2ScAu", "space_group": "Imm2", "property": "relaxed structure and formation energy", "method": {"name": "r²SCAN", "program": "our DFT code", "known_error": "On alloys and other crystals with few anions or none in our tests, it missed measured formation enthalpies by 0.05 eV per atom and volumes by 1.5% on average. Its competing phases and elements may have used any of our builds. Put on one zero, their energies agreed within 0.13 meV per atom in nine of ten, but about one magnetic run in fifty ended in another state."}, "notes": ["A learned potential took the relaxation's first steps, and DFT finished it. No distortion of lower symmetry was looked for, except any that an order of spins or orbitals brings, so the crystal may be unstable against one.", "The values with spin–orbit coupling rest on a further run, with no atom moved. All the others leave it out. In our tests on six compounds, our DFT code and VASP differed by 0.01 eV per atom on average in the coupling's effect on the formation energy.", "The hull is built from a list of measured and predicted phases of these elements, in the same method. Most of those were relaxed by a learned potential and then loosely by DFT, which in a few left the potential's cell as it was.", "In our tests the cohesive energies of 22 transition metals missed by 0.4 eV per atom on average, and a compound carries its elements' errors in proportion.", "The states at the Fermi level are averaged over about 0.1 eV.", "A label such as Y1 counts that element's sites, in the structure's order.", "The formation energy is relative to hcp Y (ferromagnetic in r²SCAN, unlike the real metal; the moments lower that metal by about 40 meV per Y atom), hcp Sc (ferromagnetic in r²SCAN, unlike the real metal; the moments lower that metal by about 40 meV per Sc atom) and fcc Au.", "Our list of phases has no other structure of this formula, so none was compared."], "structure": {"cell": {"a": 3.623, "b": 5.174, "c": 11.095}, "sites": [["Y", "2a", 0, 0, 0], ["Y", "2b", 0, 0.5, 0.2091], ["Sc", "2a", 0, 0, 0.4131], ["Au", "2b", 0, 0.5, 0.7215]], "relaxed_in": "r²SCAN", "before_relaxation": {"source": "a calculated one from the Alexandria database", "space_group": "Imm2", "cell": {"a": 3.628, "b": 5.175, "c": 11.077}, "sites": [["Y", "2a", 0, 0, 0], ["Y", "2b", 0, 0.5, 0.213], ["Sc", "2a", 0, 0, 0.4213], ["Au", "2b", 0, 0.5, 0.7261]]}}, "values": {"formation_energy_eV_per_atom": -0.443, "energy_above_hull_meV_per_atom": 107, "cohesive_energy_eV_per_atom": 4.37, "band_gap_eV": 0.0, "states_at_fermi_level_per_eV_per_atom": 0.83, "unenhanced_sommerfeld_coefficient_mJ_per_K2_per_mol_of_atoms": 1.95, "density_g_per_cm3": 6.7, "volume_Å3_per_atom": 26.0, "magnetic_order": "none", "formation_energy_with_spin_orbit_eV_per_atom": -0.465, "band_gap_with_spin_orbit_eV": 0.0, "states_at_fermi_level_with_spin_orbit_per_eV_per_atom": 0.8, "dimensions_of_bonding": 3, "is_polar": true, "nearest_neighbours_Å": {"Sc–Au": 2.79, "Y–Au": 3.05}, "neighbours": {"Y1": "2 Au at 3.05 Å, 4 Sc at 3.30 Å and 6 Y (2 at 3.47, 2 at 3.62 and 2 at 3.70 Å)", "Y2": "4 Au at 3.16 Å, 4 Sc (2 at 3.44 and 2 at 3.75 Å) and 6 Y (2 at 3.47, 2 at 3.62 and 2 at 3.70 Å)", "Sc": "2 Au at 2.79 Å (81° apart), 8 Y (4 at 3.30, 2 at 3.44 and 2 at 3.75 Å) and 2 Sc at 3.62 Å", "Au": "2 Sc at 2.79 Å and 6 Y (2 at 3.05 and 4 at 3.16 Å)"}, "shortest_distances_of_other_pairs_Å": {"Au–Au": 3.62}, "lowest_mixture_of_other_formulas": [{"formula": "YScAu", "space_group": "Pnma", "share_of_atoms": 0.75, "formation_energy_eV_per_atom": -0.734, "structure_is_by_analogy": true}, {"formula": "Y", "share_of_atoms": 0.25}], "energy_above_that_mixture_meV_per_atom": 107}, "notes_on_the_results": {"notes": ["No lower state came from starting with parallel or opposed spins."]}, "run_times": {"relaxation_and_ground_state": ["The learned potential PET-MAD, first guess at the structure, which DFT may not use (4 atoms): 11 s on 4 vCPUs (AMD EPYC).", "Our DFT code, r²SCAN single point, 13 runs: from 6 s (4 atoms, 480 k-points, light settings) to 39 s (8 atoms, 160 k-points, spin-polarised, light settings) on 4 vCPUs, summing to 3.2 min.", "Our DFT code, r²SCAN single point, 4 runs (8 atoms, spin-polarised, light settings): from 13 s to 16 s (both of those: 200 k-points) on 16 vCPUs (AMD EPYC), summing to 60 s.", "Our DFT code, r²SCAN relaxation (4 atoms, 360 k-points, 5 steps): 15 s on 4 vCPUs (AMD EPYC).", "Our DFT code, r²SCAN relaxation (4 atoms, 1,944 k-points, 5 steps): 22 s on 16 vCPUs (AMD EPYC).", "Our DFT code, r²SCAN single point with band energies (4 atoms, 480 k-points, bands at 327 k-points): 17 s on 4 vCPUs (AMD EPYC).", "Our DFT code, r²SCAN single point with density of states (4 atoms, 2,000 k-points): 15 s on 16 vCPUs (AMD EPYC).", "Our DFT code, r²SCAN+SOC single point with density of states (4 atoms, 2,000 k-points): 34 s on 16 vCPUs (AMD EPYC).", "Together these used 51 vCPU-minutes."]}}